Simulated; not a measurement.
{"formula": "BaTeO4", "space_group": "Pbcn", "property": "relaxed structure and formation energy", "method": {"name": "r²SCAN", "program": "our DFT code", "known_error": "On oxides and halides in our tests, it missed measured formation enthalpies by 0.07 eV per atom and volumes by 1% on average. Its competing phases and elements may have used any of our builds. Put on one zero, their energies agreed within 0.13 meV per atom in nine of ten, but about one magnetic run in fifty ended in another state."}, "notes": ["A learned potential took the relaxation's first steps, and DFT finished it. No distortion of lower symmetry was looked for, except any that an order of spins or orbitals brings, so the crystal may be unstable against one.", "The values with spin–orbit coupling rest on a further run, with no atom moved. All the others leave it out. In our tests on six compounds, our DFT code and VASP differed by 0.01 eV per atom on average in the coupling's effect on the formation energy.", "The hull is built from a list of measured and predicted phases of these elements, in the same method. Most of those were relaxed by a learned potential and then loosely by DFT, which in a few left the potential's cell as it was.", "A label such as O1 counts that element's sites, in the structure's order.", "The formation energy is relative to bcc Ba, trigonal Te and O₂ molecules.", "The relaxed crystal is itself among the listed phases, one from the Materials Project.", "The gap in r²SCAN is typically 20 to 30% too narrow, by our tests."], "structure": {"cell": {"a": 5.976, "b": 13.658, "c": 5.066}, "sites": [["Ba", "4c", 0, 0.1638, 0.25], ["Te", "4c", 0, 0.433, 0.25], ["O", "8d", 0.1745, 0.4595, 0.5727], ["O", "8d", 0.2069, 0.3397, 0.1444]], "relaxed_in": "r²SCAN", "before_relaxation": {"source": "a calculated one from the Alexandria database", "space_group": "Pbcn", "cell": {"a": 6.04, "b": 13.795, "c": 5.148}, "sites": [["Ba", "4c", 0, 0.1638, 0.25], ["Te", "4c", 0, 0.433, 0.25], ["O", "8d", 0.1758, 0.4594, 0.5719], ["O", "8d", 0.2076, 0.3392, 0.1456]]}}, "values": {"formation_energy_eV_per_atom": -1.948, "energy_above_hull_meV_per_atom": 0, "cohesive_energy_eV_per_atom": 4.56, "band_gap_eV": 3.1, "gap_is_direct": true, "least_direct_gap_eV": 3.1, "density_g_per_cm3": 5.28, "volume_Å3_per_atom": 17.23, "magnetic_order": "none", "formation_energy_with_spin_orbit_eV_per_atom": -1.937, "band_gap_with_spin_orbit_eV": 3.1, "least_direct_gap_with_spin_orbit_eV": 3.1, "dimensions_of_bonding": 3, "is_polar": false, "nearest_neighbours_Å": {"Te–O": 1.85, "Ba–O": 2.66}, "neighbours": {"Ba": "6 O (2 at 2.66, 2 at 2.73 and 2 at 2.76 Å) [2 more O at 3.53 Å]", "Te": "6 O (2 at 1.85, 2 at 1.97 and 2 at 2.01 Å) [TeO₆ octahedron, angles 77 to 104°]", "O1": "2 Te at 1.97 and 2.01 Å (103° apart) and 1 Ba at 2.73 Å", "O2": "1 Te at 1.85 Å and 2 Ba at 2.66 and 2.76 Å"}, "lowest_mixture_of_other_formulas": [{"formula": "Ba3Te2O9", "space_group": "P6_3/mmc", "share_of_atoms": 0.583, "formation_energy_eV_per_atom": -2.157, "structure_is_from": "the Materials Project"}, {"formula": "BaTe2O7", "space_group": "P2/c", "share_of_atoms": 0.417, "formation_energy_eV_per_atom": -1.552, "structure_is_from": "our own calculations"}], "energy_above_that_mixture_meV_per_atom": -44}, "measured": ["Measured on BaTeO4 (P21/c): volume 16.71 Å³/atom (295 K, diffraction)."], "notes_on_the_results": {"notes": ["Through its 6 O, Ba shares an edge with 1 Te, and corners with 4 Ba (Ba–O–Ba 115°) and 6 Te. Through its 6 O, Te shares edges with 1 Ba and 2 Te, and corners with 6 Ba.", "Learned potentials relaxed some other structures of this formula and put them higher, and DFT didn't calculate them. The nearest are in space groups P2/c and P2_1/c, and are estimated to lie about 100 and 120 meV per atom higher.", "No moments survive from a start with parallel spins.", "The band gap is direct, at Γ."]}, "run_times": {"relaxation_and_ground_state": ["The learned potential PET-MAD, first guess at the structure, which DFT may not use (24 atoms): 23 s on 4 vCPUs (AMD EPYC).", "Our DFT code, r²SCAN single point, 2 runs (24 atoms): 12 s (18 k-points) and 24 s (24 k-points, spin-polarised) on 4 vCPUs (AMD EPYC).", "Our DFT code, r²SCAN single point (24 atoms, 100 k-points): 10 s on 16 vCPUs (AMD EPYC).", "Our DFT code, r²SCAN relaxation (24 atoms, 24 k-points, 6 steps): 9 s on 16 vCPUs (AMD EPYC).", "Our DFT code, r²SCAN single point with band energies (24 atoms, 24 k-points, bands at 47 k-points): 12 s on 16 vCPUs (AMD EPYC).", "Our DFT code, r²SCAN single point with band energies (24 atoms, 24 k-points, bands at 4 k-points): 15 s on 4 vCPUs (AMD EPYC).", "Our DFT code, r²SCAN+SOC single point with band energies, 2 runs (24 atoms, 18 k-points, bands at 11 k-points): 17 to 18 s each on 16 vCPUs (AMD EPYC).", "Together these used 23 vCPU-minutes."]}}